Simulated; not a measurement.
{"formula": "CsRuP2O7", "space_group": "C2", "property": "relaxed structure and formation energy", "method": {"name": "r²SCAN", "program": "dft", "known_error": "On oxides and halides in our tests, it missed measured formation enthalpies by 0.07 eV per atom and volumes by 1% on average. Its competing phases and elements may have used any of our builds. Put on one zero, their energies agreed within 0.13 meV per atom in nine of ten, but about one magnetic run in fifty ended in another state."}, "notes": ["A learned potential took the relaxation's first steps, and DFT finished it. No distortion of lower symmetry was looked for, except any that an order of spins or orbitals brings, so the crystal may be unstable against one.", "The hull is built from a list of measured and predicted phases of these elements, in the same method. Most of those were relaxed by a learned potential and then loosely by DFT, which in a few left the potential's cell as it was.", "In our tests the cohesive energies of 22 transition metals missed by 0.4 eV per atom on average, and a compound carries its elements' errors in proportion.", "A label such as O1 counts that element's sites, in the structure's order.", "The formation energy is relative to bcc Cs, hcp Ru, black P (measured enthalpies usually start from red P or else from white P, which lies higher) and O₂ molecules.", "Our list of phases has no other structure of this formula, so none was compared.", "The calculation leaves out spin–orbit coupling, which is strong on Ru, and can change or remove the moments, and with them the order and any gap.", "r²SCAN can choose the wrong magnetic order, or give one to a crystal that really has none."], "caution": "Some of these results are doubtful; see the notes after them.", "values": {"formation_energy_eV_per_atom": -2.036, "energy_above_hull_meV_per_atom": 53, "cohesive_energy_eV_per_atom": 5.09, "band_gap_eV": 0.86, "gap_is_direct": true, "least_direct_gap_eV": 0.86, "density_g_per_cm3": 3.55, "volume_Å3_per_atom": 17.36, "magnetic_order": "ferromagnetic", "kind_of_order_is_decided_in_this_method": false, "net_moment_μB_per_formula_unit": 1.0, "dimensions_of_bonding": 3, "is_polar": true, "nearest_neighbours_Å": {"P–O": 1.51, "Ru–O": 2.02, "Cs–O": 3.11}, "neighbours": {"Cs": "10 O at 3.11 to 3.70 Å [2 more O at 4.21 Å]", "Ru": "6 O (2 at 2.02, 2 at 2.07 and 2 at 2.16 Å) [RuO₆ octahedron, angles 71 to 101°]", "P": "4 O at 1.51 to 1.61 Å", "O1": "2 P at 1.61 Å (130° apart) and 2 Cs at 3.70 Å", "O2 and O3": "1 P at 1.51 to 1.55 Å, 1 Ru at 2.02 to 2.07 Å (P–O–Ru 94 to 126°) and 1 Cs at 3.11 to 3.32 Å", "O4": "1 P at 1.52 Å, 1 Ru at 2.16 Å (P–O–Ru 90°) and 2 Cs at 3.19 and 3.41 Å"}, "shortest_distances_of_other_pairs_Å": {"Cs–P": 3.81}, "lowest_mixture_of_other_formulas": [{"formula": "Cs2RuP4O13", "space_group": "P-1", "share_of_atoms": 0.909, "formation_energy_eV_per_atom": -2.209, "structure_is_by_analogy": true}, {"formula": "RuO2", "space_group": "P4_2/mnm", "share_of_atoms": 0.068, "formation_energy_eV_per_atom": -1.193, "structure_is_from": "the Materials Project"}, {"formula": "Ru", "share_of_atoms": 0.023}], "energy_above_that_mixture_meV_per_atom": 53}, "structure": {"cell": {"a": 7.244, "b": 8.394, "c": 6.282, "beta": 90.9}, "sites": [["Cs", "2a", 0, 0, 0], ["Ru", "2b", 0, 0.6549, 0.5], ["P", "4c", 0.1934, 0.3144, 0.5679], ["O", "2b", 0, 0.2326, 0.5], ["O", "4c", 0.1504, 0.4781, 0.6541], ["O", "4c", 0.1786, 0.8148, 0.6275], ["O", "4c", 0.2152, 0.7002, 0.2739]], "relaxed_in": "r²SCAN", "before_relaxation": {"source": "a calculated one from the Open Quantum Materials Database", "space_group": "C2", "cell": {"a": 7.236, "b": 8.522, "c": 5.629, "beta": 92.53}, "sites": [["Cs", "2a", 0, 0, 0], ["Ru", "2b", 0, 0.6215, 0.5], ["P", "4c", 0.1982, 0.29, 0.5645], ["O", "2b", 0, 0.2065, 0.5], ["O", "4c", 0.1594, 0.451, 0.6703], ["O", "4c", 0.1857, 0.7873, 0.6584], ["O", "4c", 0.1993, 0.6794, 0.2548]]}}, "notes_on_the_results": {"notes": ["Through its 6 O, Ru shares edges with 2 P, and corners with 2 P. Through its 4 O, P shares an edge with 1 Ru, and corners with 1 Ru and 1 P (P–O–P 130°). That count leaves out Cs.", "Without a learned potential's first steps, DFT ends in a similar structure, which isn't clearly lower.", "The magnetic order is undecided, since the lowest states are too close to rank with confidence.", "The band gap is direct, at the zone-boundary point k = (0, 1, 0). Both edges of the gap belong to the minority spin. Here k is in the reciprocal axes of the conventional cell.", "Without a U, the gap in r²SCAN of a compound with moments on an open d shell can be several times too narrow."]}, "run_times": {"relaxation_and_ground_state": ["The learned potential PET-MAD, first guess at the structure, which DFT may not use (11 atoms): 21 s on 4 vCPUs (Intel Xeon).", "r²SCAN single point, 11 runs (11 atoms): from 12 s (96 k-points, light settings) to 31 s (150 k-points, spin-polarised, light settings) on 4 vCPUs (Intel Xeon), summing to 3.6 min.", "r²SCAN single point, 23 runs (spin-polarised): from 9 s (22 atoms, 48 k-points, light settings) to 42 s (11 atoms, 160 k-points, light settings) on 16 vCPUs (Intel Xeon), summing to 7.4 min.", "r²SCAN relaxation, 6 runs (spin-polarised): from 11 s (11 atoms, 45 k-points, 2 steps) to 37 s (22 atoms, 60 k-points, 9 steps) on 16 vCPUs (Intel Xeon), summing to 1.8 min.", "r²SCAN single point with band energies, 2 runs (11 atoms, 200 k-points, spin-polarised): 36 s (bands at 206 k-points) and 57 s (bands at 22 k-points) on 16 vCPUs (Intel Xeon).", "Together these used 3.1 vCPU-hours."]}}